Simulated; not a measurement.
{"material": "amorphous Si₅₆Al₃₆Mg₈ oxide", "family": "silicate glasses and oxynitrides", "design": {"base": "Si", "second": "Al", "second_percent": 36, "third": "Mg", "third_percent": 8, "fourth": null, "fourth_percent": 0, "nitrogen": 0}, "nominal_atomic_percent": {"Al": 13.14, "Mg": 2.92, "O": 63.5, "Si": 20.44}, "method": "One cell of this glass, which learned potentials quenched from the melt and DFT then relaxed. One cell's values scatter about the glass's. Springs kept the hot anions from pairing. So fast a quench leaves more disorder than a real glass has, and the composition may really crystallise or unmix. VASP then calculated the cells in r²SCAN+rVV10 at one k-point, without spin. A cell counts as relaxed if no force is over 0.15 eV/Å. A learned potential proposes how the ions follow a strain or a field, and directions in which it slides are pinned. That can leave one cell's modulus a fifth too high. The moduli are Voigt's averages, an upper bound. Neighbours are counted within 1.32 times the cation's usual distance to its three nearest anions, and their means are over the cations. The mean bond length averages each kind of bond's median. The formation energy is from the elements' crystals and molecules, whose runs had their own cutoff and k-meshes, with no correction. The electrons' responses are plain r²SCAN's. The spectrum is of independent electrons on a finer mesh, with the empty bands raised by HSE06's shift. Tauc's line is fitted where α is 30,000 to 200,000 per cm, and no gap is given where it ends well below the cells' lowest transitions. The index is at 633 nm, from ε∞ in a finite field, with that spectrum's dispersion.", "check_against_measurements": {"summary": "Against measurements on dense films and bulk glasses of oxides and oxynitrides, this method's mean error, and its root-mean-square error in a change, were: density 1% low and 5% (45 cases); Young's modulus 18% low and 21% (29 cases); index 1% high and 3% (34 cases); dielectric constant κ 3% low and 37% (76 cases); Tauc gap 13% low and 23% (31 cases, and 1 with no value). Over amorphous materials of all sorts, they were 1% high and 2% for 50 bond lengths, and 1% high and 13% for 53 coordination numbers. No formation energy or thermal conductivity was compared.", "properties": {"density": {"bar": "met", "least_change_taken_as_resolved": "12%"}, "Young's modulus": {"bar": "missed, with an error in a change of 21% (23% among films), against a bar of 11% and 64% for predicting no change", "least_change_taken_as_resolved": "26%"}, "refractive index": {"bar": "missed, with an error in a change of 4.1% among films, against a bar of 3.5% and 19% for predicting no change", "least_change_taken_as_resolved": "7%"}, "dielectric constant κ": {"bar": "missed, with an error in a change of 37% (45% among films), against a bar of 15% and 90% for predicting no change", "least_change_taken_as_resolved": "57%"}, "Tauc gap": {"bar": "missed, with an error in a change of 23%, against a bar of 9% and 39% for predicting no change", "least_change_taken_as_resolved": "26%"}, "mean bond length": {"bar": "missed, with an error in a change of 2.7% among films, against a bar of 2% and 22% for predicting no change", "least_change_taken_as_resolved": "4%"}, "mean coordination number": {"bar": "missed, with an error in a change of 13% (15% among films), against a bar of 10% and 69% for predicting no change", "least_change_taken_as_resolved": "17%"}}}, "atoms_in_the_cell": {"Al": 14, "Mg": 3, "O": 66, "Si": 21}, "density_g_per_cm3": 2.585, "youngs_modulus_gpa": 93.085, "mean_coordination": 4.158, "mean_bond_length_angstrom": 1.722, "formation_energy_ev_per_atom": -3.045, "static_dielectric_constant": 5.235, "refractive_index": 1.549, "tauc_gap_ev": 6.527, "bulk_modulus_gpa": 54.395, "shear_modulus_gpa": 38.313, "electronic_dielectric_constant": 2.369, "hse06_gap_between_levels_at_gamma_ev": 6.059, "failures": [], "structure_from_the_learned_potential": {"cubic_cell_side_angstrom": 11.055, "positions_angstrom": {"Al": [[3.945, 3.469, 0.456], [10.673, 1.045, 4.186], [1.277, 4.666, 10.896], [6.361, 7.638, 10.163], [4.349, 7.047, 4.575], [10.088, 6.055, 7.669], [9.541, 1.396, 10.002], [8.109, 10.21, 10.467], [0.481, 8.4, 7.512], [3.56, 6.521, 9.994], [5.273, 3.074, 8.388], [3.313, 9.033, 10.875], [9.262, 9.444, 2.939], [7.755, 1.367, 8.005]], "Mg": [[7.17, 6.107, 7.304], [5.309, 0.873, 10.009], [2.19, 2.155, 2.416]], "O": [[10.413, 4.444, 7.003], [1.442, 2.636, 7.164], [2.842, 1.564, 5.188], [4.383, 9.06, 7.65], [1.204, 0.134, 0.329], [3.078, 4.989, 10.826], [9.007, 5.699, 4.165], [4.616, 7.955, 10.457], [0.216, 1.757, 2.656], [3.001, 9.068, 1.489], [6.239, 7.371, 8.416], [8.774, 7.129, 6.767], [10.193, 9.317, 6.965], [3.264, 0.531, 7.533], [3.018, 9.925, 5.63], [9.668, 10.869, 0.019], [5.435, 4.122, 1.381], [9.45, 8.372, 4.577], [3.009, 10.953, 3.245], [3.314, 3.739, 2.343], [9.956, 4.018, 2.438], [1.039, 3.423, 1.028], [2.257, 1.849, 9.538], [4.816, 2.873, 10.076], [1.327, 4.61, 5.321], [7.792, 10.019, 2.19], [6.564, 4.3, 8.196], [10.956, 7.309, 8.868], [8.564, 2.699, 8.898], [6.772, 1.504, 2.203], [0.369, 6.667, 3.938], [2.196, 7.706, 10.234], [8.712, 5.472, 8.7], [4.831, 5.67, 3.594], [3.811, 6.451, 8.284], [8.446, 1.177, 6.473], [5.338, 6.977, 6.103], [7.717, 8.595, 10.401], [6.679, 0.85, 4.671], [3.574, 10.714, 10.28], [0.48, 6.866, 6.554], [7.766, 9.69, 5.937], [10.714, 2.485, 5.173], [9.755, 2.364, 0.389], [2.729, 6.851, 5.16], [3.265, 1.758, 0.795], [5.176, 10.44, 2.035], [4.029, 3.077, 7.177], [10.875, 1.485, 8.915], [9.181, 0.047, 4.199], [7.946, 3.176, 3.915], [1.816, 9.365, 7.941], [0.089, 8.814, 0.001], [7.57, 4.046, 10.745], [6.053, 1.487, 8.277], [7.596, 5.121, 2.12], [0.818, 4.033, 9.345], [5.37, 3.057, 3.853], [0.805, 11.017, 4.796], [8.39, 0.23, 9.127], [0.377, 6.099, 0.122], [10.744, 10.134, 2.295], [6.224, 6.183, 0.019], [4.414, 8.545, 3.693], [6.699, 0.07, 0.083], [9.465, 7.726, 2.307]], "Si": [[6.696, 2.146, 3.687], [9.007, 8.635, 6.159], [8.005, 0.16, 5.348], [10.986, 10.238, 0.736], [2.512, 0.824, 10.753], [7.92, 4.155, 9.169], [1.28, 6.251, 5.225], [2.373, 0.026, 4.722], [3.113, 9.975, 7.239], [0.974, 2.54, 8.825], [3.915, 9.65, 2.668], [6.772, 4.922, 0.77], [3.007, 1.95, 6.759], [6.636, 11.0, 1.721], [4.84, 7.484, 7.572], [8.614, 4.466, 3.182], [0.319, 3.586, 6.076], [10.67, 2.856, 1.578], [4.711, 4.242, 2.955], [9.871, 7.004, 3.656], [0.551, 7.453, 10.388]]}}, "structure_relaxed_by_dft": {"cubic_cell_side_angstrom": 11.043, "positions_angstrom": {"Al": [[3.936, 3.468, 0.456], [10.657, 1.037, 4.18], [1.27, 4.665, 10.888], [6.355, 7.619, 10.159], [4.356, 7.047, 4.568], [10.084, 6.047, 7.664], [9.528, 1.39, 9.98], [8.103, 10.197, 10.449], [0.489, 8.391, 7.519], [3.558, 6.507, 9.976], [5.262, 3.077, 8.375], [3.308, 9.022, 10.846], [9.249, 9.436, 2.943], [7.744, 1.361, 7.99]], "Mg": [[7.165, 6.089, 7.283], [5.307, 0.885, 9.998], [2.186, 2.152, 2.413]], "O": [[10.401, 4.441, 6.99], [1.44, 2.645, 7.156], [2.826, 1.563, 5.177], [4.399, 9.062, 7.646], [1.197, 0.147, 0.327], [3.069, 4.982, 10.808], [9.001, 5.694, 4.168], [4.612, 7.947, 10.434], [0.209, 1.743, 2.647], [2.995, 9.066, 1.472], [6.239, 7.345, 8.413], [8.77, 7.119, 6.766], [10.187, 9.31, 6.971], [3.256, 0.544, 7.53], [3.013, 9.912, 5.633], [9.651, 10.865, 0.019], [5.424, 4.11, 1.385], [9.442, 8.368, 4.577], [2.998, 10.937, 3.241], [3.297, 3.742, 2.335], [9.947, 4.004, 2.438], [1.044, 3.408, 1.02], [2.254, 1.865, 9.536], [4.807, 2.877, 10.063], [1.334, 4.608, 5.312], [7.777, 10.003, 2.197], [6.563, 4.294, 8.188], [10.95, 7.291, 8.863], [8.557, 2.686, 8.888], [6.785, 1.508, 2.201], [0.376, 6.664, 3.934], [2.193, 7.685, 10.227], [8.719, 5.46, 8.702], [4.83, 5.666, 3.594], [3.798, 6.453, 8.263], [8.439, 1.184, 6.457], [5.345, 6.984, 6.087], [7.709, 8.579, 10.402], [6.659, 0.844, 4.669], [3.57, 10.703, 10.258], [0.484, 6.865, 6.548], [7.753, 9.679, 5.94], [10.711, 2.48, 5.158], [9.743, 2.36, 0.378], [2.738, 6.856, 5.16], [3.273, 1.752, 0.801], [5.161, 10.454, 2.025], [4.026, 3.088, 7.155], [10.867, 1.471, 8.896], [9.165, 0.041, 4.191], [7.93, 3.178, 3.933], [1.826, 9.356, 7.953], [0.086, 8.816, 11.027], [7.561, 4.03, 10.738], [6.044, 1.49, 8.263], [7.592, 5.11, 2.121], [0.8, 4.037, 9.335], [5.349, 3.044, 3.849], [0.794, 10.991, 4.789], [8.381, 0.219, 9.103], [0.365, 6.092, 0.147], [10.732, 10.115, 2.294], [6.205, 6.163, 0.02], [4.419, 8.542, 3.68], [6.696, 0.07, 0.076], [9.453, 7.721, 2.306]], "Si": [[6.683, 2.144, 3.688], [9.001, 8.627, 6.161], [7.99, 0.157, 5.342], [10.972, 10.232, 0.734], [2.512, 0.827, 10.743], [7.918, 4.146, 9.163], [1.29, 6.25, 5.222], [2.362, 0.018, 4.72], [3.12, 9.972, 7.242], [0.967, 2.541, 8.814], [3.91, 9.646, 2.656], [6.761, 4.905, 0.775], [3.001, 1.958, 6.745], [6.631, 10.992, 1.715], [4.843, 7.48, 7.561], [8.609, 4.458, 3.186], [0.322, 3.583, 6.064], [10.659, 2.846, 1.57], [4.694, 4.237, 2.955], [9.865, 7.0, 3.654], [0.547, 7.441, 10.388]]}}, "run_times": ["melt and quench on the learned potential PET-MAD-S 1.6 (with VASP's single points, to correct its pressure), 6 runs (96 to 104 atoms): 3,668 to 3,880 s each on 4 vCPUs (Intel Xeon).", "r²SCAN+rVV10 relaxation in VASP, 6 runs (96 to 104 atoms): 260 to 604 s each on 16 vCPUs (AMD EPYC).", "r²SCAN response to a field in VASP, 4 runs (96 to 104 atoms): 1,061 to 1,315 s each on 16 vCPUs (AMD EPYC, Intel Xeon).", "r²SCAN+rVV10 force constants in VASP, 4 runs (96 to 104 atoms): 426 to 529 s each on 16 vCPUs (AMD EPYC, Intel Xeon).", "r²SCAN+rVV10 elastic constants in VASP, 6 runs (96 to 104 atoms): 527 to 1,003 s each on 16 vCPUs (AMD EPYC, Intel Xeon).", "HSE06 levels in VASP, 4 runs (96 to 104 atoms): 167 to 301 s each on 16 vCPUs (AMD EPYC, Intel Xeon).", "r²SCAN optical spectrum in VASP, 4 runs (96 to 104 atoms): 293 to 701 s each on 16 vCPUs (AMD EPYC, Intel Xeon)."]}